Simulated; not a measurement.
{"formula": "BaCaPd2P2", "space_group": "P-3m1", "property": "Bader charges", "method": {"name": "r²SCAN, with Bader's analysis of the density", "program": "our DFT code", "known_error": "In our tests on over 100 crystals, our DFT code's and VASP's mean charges of an element differed by 0.01 e in the median, and by about 0.3 e at most, in perchlorates, where our DFT code's match a calculation with all the electrons."}, "notes": ["A Bader charge is not an oxidation state: in a salt it's usually smaller, and in an alloy it also counts how the atoms share the space.", "Our own script averages the atoms' charges, and gives any maximum of the density on a bond between two like atoms of a non-metal or metalloid to those atoms.", "Electrons between the atoms, as in an electride, count as an atom's unless the density has a maximum there."], "values": {"mean_charges_e": {"Ba": 1.3, "Ca": 1.46, "Pd": -0.51, "P": -0.87}, "mean_basin_volumes_Å3": {"Ba": 25.9, "Ca": 13.5, "Pd": 22.6, "P": 23.9}}, "structure": {"cell": {"a": 4.138, "c": 8.922}, "sites": [["Ba", "1a", 0, 0, 0], ["Ca", "1b", 0, 0, 0.5], ["Pd", "2d", "1/3", "2/3", 0.273], ["P", "2d", "1/3", "2/3", 0.7301]], "relaxed_in": "r²SCAN", "starting_structure": "a calculated one from the Alexandria database"}, "ground_state": {"method": "r²SCAN", "program": "our DFT code", "energy_above_hull_meV_per_atom": 29, "magnetic_order": "none"}, "run_times": {"this_property": ["Our DFT code, r²SCAN single point with Bader charges (6 atoms, 882 k-points): 14 s on 4 vCPUs (AMD EPYC)."]}}